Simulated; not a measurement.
{"formula": "C20H40CuN6O6", "space_group": "P-1", "property": "refractive index and optical absorption", "method": {"name": "r²SCAN+rVV10 by independent particles, moved to HSE06's gap, without excitons, local fields, phonons or spin–orbit coupling", "program": "dft", "known_error": "We have no test on magnets, and in our tests on 54 other crystals with direct gaps over 1.2 eV, it missed the refractive index measured below the gap by 3% on average."}, "notes": ["The onsets share the error of HSE06's gap. In our tests on nine magnetic oxides of copper, HSE06's gap was always wider than the measured one, by 1.4 eV on average.", "Coordinates of k are in the reciprocal axes of the conventional cell.", "The remaining notes are on the crystal's structure and ground state.", "r²SCAN binds monovalent Cu in oxides too weakly against divalent Cu and the metal, by about 0.1 eV for each Cu atom in our test against measurement. So it makes Cu₂O unstable against CuO and Cu, though the real one is stable.", "Without a U, the gap in r²SCAN+rVV10 of a compound with moments on an open d shell can be several times too narrow.", "r²SCAN+rVV10 can choose the wrong magnetic order, or give one to a crystal that really has none."], "caution": "Some of these results are doubtful; see the notes after them.", "structure": {"cell": {"a": 8.209, "b": 8.567, "c": 9.06, "alpha": 67.94, "beta": 69.28, "gamma": 75.88}, "sites": [["N", "2i", 0.0579, 0.0234, 0.7578], ["N", "2i", 0.1863, 0.7912, 0.0091], ["N", "2i", 0.3352, 0.1614, 0.0077], ["H", "2i", 0.0419, 0.0318, 0.2393], ["H", "2i", 0.0243, 0.4317, 0.3047], ["H", "2i", 0.0986, 0.4603, 0.0912], ["H", "2i", 0.0807, 0.3991, 0.8312], ["H", "2i", 0.0868, 0.198, 0.5151], ["H", "2i", 0.1104, 0.6914, 0.8688], ["H", "2i", 0.1383, 0.5884, 0.4198], ["H", "2i", 0.1541, 0.257, 0.6492], ["H", "2i", 0.1587, 0.8288, 0.5533], ["H", "2i", 0.2287, 0.7772, 0.2925], ["H", "2i", 0.2746, 1.0063, 0.4448], ["H", "2i", 0.2941, 0.8422, 0.9945], ["H", "2i", 0.3035, 0.5683, 0.1521], ["H", "2i", 0.3294, 0.9819, 0.7084], ["H", "2i", 0.3306, 0.5336, 0.6593], ["H", "2i", 0.3841, 0.5076, 0.9204], ["H", "2i", 0.4445, 0.4831, 0.369], ["H", "2i", 0.4704, 0.7534, 0.3922], ["H", "2i", 0.4545, 0.1695, 0.4925], ["H", "2i", 0.4992, 0.686, 0.8186], ["Cu", "1a", 0, 0, 0], ["C", "2i", 0.0454, 0.5282, 0.182], ["C", "2i", 0.0528, 0.1989, 0.6433], ["C", "2i", 0.1281, 0.7016, 0.3127], ["C", "2i", 0.1728, 0.6417, 0.1625], ["C", "2i", 0.2223, 0.7491, 0.8552], ["C", "2i", 0.2272, 0.9165, 0.7133], ["C", "2i", 0.2673, 0.8868, 0.5475], ["C", "2i", 0.392, 0.6292, 0.8202], ["C", "2i", 0.4318, 0.6006, 0.6538], ["C", "2i", 0.4392, 0.7695, 0.5138], ["O", "2i", 0.2627, 0.1369, 0.1606], ["O", "2i", 0.2519, 0.1517, 0.9188], ["O", "2i", 0.4884, 0.1973, 0.9418]], "relaxed_in": "r²SCAN+rVV10", "starting_structure": "a measured one from the Crystallography Open Database"}, "values": {"refractive_index_at_long_wavelengths": 1.62, "electronic_permittivity": 2.62, "refractive_index_at_589_nm": 1.63, "refractive_index_at_589_nm_by_polarisation": {"nearly perpendicular to the ac plane": 1.59, "at 7° from a": 1.65, "at 29° from c": 1.66}, "birefringence_at_long_wavelengths": 0.064, "birefringence_at_589_nm": 0.068, "abbe_number": 62, "onset_of_direct_absorption_at_1_per_μm_eV": 5.07, "onset_above_band_gap_eV": 1.45, "onset_of_direct_absorption_at_10_per_μm_eV": 5.95, "direct_absorption_at_589_nm_per_μm": 0, "efficiency_of_an_ideal_solar_cell_0.5_μm_thick_by_direct_absorption_percent": 0.0}, "ground_state": {"method": "r²SCAN+rVV10", "program": "dft", "energy_above_hull_meV_per_atom": 215, "magnetic_order": "ferromagnetic", "kind_of_order_is_decided_in_this_method": false}, "notes_on_the_results": {"notes": ["Every transition is moved up by 2.25 eV, which makes the least direct gap 4.31 eV, as in HSE06. The band gap in HSE06 is 3.62 eV, and without a phonon or the flip of a spin nothing is absorbed between the two.", "The transition across r²SCAN+rVV10's least direct gap, at the zone-boundary point k = (0, 0, 0.5), is forbidden or nearly so: its Kane energy 2|p|²/m is under 0.01 eV. The first transition at that point whose mean Kane energy is 1 eV or more lies 1.85 eV higher.", "Direct absorption that is under 1 per μm, but can still matter in a thick piece, begins at the least direct gap of 4.31 eV.", "Some polarisation reaches 1 per μm at 4.33 eV, and each has done so by 6.14 eV. But they don't all reach it at once until 6.61 eV.", "Up to 11 eV, the mean ε₂, smoothed by 0.1 eV, has peaks of 1.1 at 6.2 eV and 3.2 at 7.9 eV.", "The shift exceeds the gap that it corrects, so the strength of the absorption near the edge is uncertain. Where that absorption is strong, the index is uncertain too, even at long wavelengths. In a magnet one shift for all transitions is crude, and those within an ion's own shell, which colour many such crystals, are missing.", "The remaining notes are on the crystal's structure and ground state.", "The magnetic order is undecided, since the lowest states are too close to rank with confidence. The spins lie 8.2 Å or more apart and hardly couple, so they would be paramagnetic at all but the lowest temperatures."]}, "run_times": {"this_property": ["HSE06 single point with band energies (73 atoms, 12 k-points, bands at 6 k-points, spin-polarised): 59 s on 16 vCPUs (AMD EPYC).", "r²SCAN+rVV10 single point with independent-particle optics (73 atoms, 80 k-points, 254 bands, k·p interpolation between the k-points, spin-polarised): 4.5 min on 16 vCPUs (Intel Xeon).", "r²SCAN+rVV10 single point with independent-particle optics (73 atoms, 80 k-points, 1 k-point for the optics, 90 empty bands, spin-polarised): 2.8 min on 16 vCPUs (Intel Xeon).", "Together these used 2.2 vCPU-hours."]}}